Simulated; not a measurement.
{"formula": "NiIrAs6", "space_group": "C2/m", "property": "electric field gradients and quadrupole couplings", "method": {"name": "r²SCAN", "program": "our DFT code", "known_error": "These runs use's own PAW data, which differ from the ground state's."}, "notes": ["The gradients are for atoms at rest. Vzz is the tensor's principal value of largest size. A coupling is the size of eQVzz/h, for the isotope's tabulated quadrupole moment Q (Stone, IAEA, INDC(NDS)-0833, 2021). A site's number counts its element's sites in the structure's order.", "Spin–orbit coupling is left out, which can move the gradients at and beside Ir. In our tests it moved some heavy elements' by next to nothing, and Bi's in Bi₂Se₃ by over half."], "caution": "Some of these results are doubtful; see the notes after them.", "values": {"sites": {"Ni": {"Vzz_1e21_V_per_m2": 1.9, "asymmetry": 0.78, "isotope": "61Ni", "quadrupole_coupling_size_MHz": 7.43, "highest_NQR_line_MHz": 4.07}, "Ir": {"Vzz_1e21_V_per_m2": -3.19, "asymmetry": 0.71, "Vzz_axis": "at 21° to its shortest bond (to As)", "isotope": "191Ir", "quadrupole_coupling_size_MHz": 62.9, "highest_NQR_line_MHz": 34.0}, "As1": {"Vzz_1e21_V_per_m2": -14.4, "asymmetry": 0.94, "isotope": "75As", "quadrupole_coupling_size_MHz": 108, "highest_NQR_line_MHz": 61.5}, "As2": {"Vzz_1e21_V_per_m2": -8.29, "asymmetry": 0.78, "isotope": "75As", "quadrupole_coupling_size_MHz": 62.4, "highest_NQR_line_MHz": 34.2}, "As3": {"Vzz_1e21_V_per_m2": -13.0, "asymmetry": 0.63, "isotope": "75As", "quadrupole_coupling_size_MHz": 97.4, "highest_NQR_line_MHz": 51.8}, "As4": {"Vzz_1e21_V_per_m2": -13.2, "asymmetry": 0.66, "isotope": "75As", "quadrupole_coupling_size_MHz": 99.5, "highest_NQR_line_MHz": 53.2}}}, "structure": {"cell": {"a": 11.935, "b": 8.438, "c": 8.43, "beta": 134.98}, "sites": [["Ni", "4e", 0.25, 0.25, 0], ["Ir", "4f", 0.25, 0.25, 0.5], ["As", "4i", 0.1495, 0, 0.2924], ["As", "4i", 0.1546, 0, 0.0035], ["As", "8j", 0.0046, 0.353, 0.852], ["As", "8j", 0.1473, 0.1531, 0.6521]], "relaxed_in": "r²SCAN", "starting_structure": "a calculated one from the Alexandria database"}, "ground_state": {"method": "r²SCAN", "program": "our DFT code", "energy_above_hull_meV_per_atom": 40, "magnetic_order": "none"}, "notes_on_the_results": {"notes": ["By Löwdin's projections in our DFT code, Ir's d orbitals hold 8.00 electrons, and dxy + dx²−y² − (dxz + dyz)/2 − dz² is −0.04, with z along the axis of Vzz. These counts move charge from anions to cations, so they compare only between sites with like neighbours, and to about 0.03 electron. A positive imbalance makes Vzz more positive, but uneven p orbitals, which aren't counted, often outweigh it.", "The gradient at Ir is less sure than the known error says.", "The gradient at Ni is less sure than the known error says. In our repeats of gradients over 0.3 × 10²¹ V/m² that passed our other checks, our DFT code's and VASP's sizes differed by over a quarter at 17 of 48 sites of Ni, against 4% of the sites of most other elements.", "At Ni, As1, As2, As3 and As4, a coarser mesh of k-points may change the gradient by up to a quarter, or by 0.04 × 10²¹ V/m² where it is small.", "Where the asymmetry is near 1, Vzz's sign and axis say little."]}, "run_times": {"this_property": ["Our DFT code, r²SCAN single point with electric field gradients (16 atoms, 9×9×9 k-mesh): 97 s on 16 vCPUs (Intel Xeon).", "Our DFT code, r²SCAN single point with electric field gradients on a coarser k-mesh as a check (16 atoms, 288 k-points): 79 s on 4 vCPUs (Intel Xeon).", "Our DFT code, r²SCAN single point (16 atoms, 288 k-points): 42 s on 16 vCPUs (Intel Xeon).", "Together these used 42 vCPU-minutes."]}}